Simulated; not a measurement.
{"formula": "Sr11Os4O24", "space_group": "C2/c", "property": "relaxed structure and formation energy", "method": {"name": "r²SCAN", "program": "dft", "known_error": "On oxides and halides in our tests, it missed measured formation enthalpies by 0.07 eV per atom and volumes by 1% on average. Its competing phases and elements may have used any of our builds. Put on one zero, their energies agreed within 0.13 meV per atom in nine of ten, but about one magnetic run in fifty ended in another state."}, "notes": ["The values with spin–orbit coupling rest on a further run, with no atom moved and the spins started along c. All the others leave it out.", "The hull is built from a list of measured and predicted phases of these elements, in the same method. Most of those were relaxed by a learned potential and then loosely by DFT, which in a few left the potential's cell as it was.", "In our tests the cohesive energies of 22 transition metals missed by 0.4 eV per atom on average, and a compound carries its elements' errors in proportion.", "A label such as Sr1 counts that element's sites, in the structure's order.", "The formation energy is relative to fcc Sr (ferromagnetic in r²SCAN, unlike the real metal; the moments lower that metal by about 8 meV per Sr atom), hcp Os and O₂ molecules.", "Our list of phases has no other structure of this formula, so none was compared.", "Its band edges weren't searched for again with spin–orbit coupling, so its gap with that may be too wide. Its two gaps alone don't show whether spin–orbit coupling has inverted the bands.", "The magnetic orders were compared without spin–orbit coupling, which is strong on Os, and can change which is lowest.", "r²SCAN can choose the wrong magnetic order, or give one to a crystal that really has none."], "caution": "Some of these results are doubtful; see the notes after them.", "values": {"formation_energy_eV_per_atom": -2.4, "energy_above_hull_meV_per_atom": 0, "cohesive_energy_eV_per_atom": 5.49, "band_gap_eV": 0.23, "gap_is_direct": false, "least_direct_gap_eV": 0.26, "density_g_per_cm3": 6.39, "volume_Å3_per_atom": 14.05, "magnetic_order": "antiferromagnetic", "kind_of_order_is_decided_in_this_method": true, "net_moment_μB_per_formula_unit": 0.0, "formation_energy_with_spin_orbit_eV_per_atom": -2.404, "band_gap_with_spin_orbit_eV": 0.15, "dimensions_of_bonding": 3, "is_polar": false, "nearest_neighbours_Å": {"Os–O": 1.85, "Sr–O": 2.37}, "neighbours": {"Sr1 and Sr2": "8 O at 2.57 to 2.74 Å [2 more O at 3.21 Å]", "Sr3": "12 O at 2.65 to 3.14 Å [SrO₁₂ cuboctahedron]", "Sr4 and Sr6": "8 O at 2.37 to 2.90 Å", "Sr5 and Sr7": "9 O at 2.49 to 2.92 Å", "Os1 and Os3": "6 O at 1.88 to 2.00 Å [OsO₆ octahedron]", "Os2 and Os4": "6 O at 1.85 to 1.90 Å [OsO₆ octahedron, angles 87 to 93°]", "O1, O4, O11 and O12": "1 Os at 1.90 to 1.91 Å and 4 Sr at 2.49 to 2.90 Å", "O2, O3, O7 and O10": "1 Os at 1.85 to 1.90 Å and 3 Sr at 2.37 to 2.67 Å", "O5 and O9": "1 Os at 1.88 to 1.89 Å and 5 Sr at 2.44 to 2.95 Å", "O6 and O8": "1 Os at 2.00 Å and 5 Sr (4 at 2.57 to 2.67 and 1 at 3.08 to 3.14 Å)"}, "shortest_distances_of_other_pairs_Å": {"Sr–Os": 3.26, "Sr–Sr": 3.48}, "lowest_mixture_of_other_formulas": [{"formula": "Sr3OsO6", "space_group": "P-1", "share_of_atoms": 0.769, "formation_energy_eV_per_atom": -2.449, "structure_is_by_analogy": true}, {"formula": "Sr2OsO6", "space_group": "P-3", "share_of_atoms": 0.231, "formation_energy_eV_per_atom": -2.091, "structure_is_by_analogy": true}], "energy_above_that_mixture_meV_per_atom": -34}, "measured": ["Measured at an unlisted temperature: a = 16.735 Å, b = 16.058 Å, c = 11.703 Å and β = 134.34° (Tomaszewska and Müller-Buschbaum, Zeitschrift für anorganische und allgemeine Chemie, 1993; COD 2002657). The relaxed volume is 2.6% smaller. In the measured cell, the relaxed fractional coordinates put every atom within 0.08 Å of its measured place.", "Measured: volume 14.42 Å³/atom (diffraction)."], "structure": {"cell": {"a": 16.53, "b": 16.03, "c": 11.689, "beta": 134.98}, "sites": [["Sr", "4e", 0, 0.1121, 0.25], ["Sr", "4e", 0, 0.6383, 0.25], ["Sr", "4e", 0, 0.8766, 0.25], ["Sr", "8f", 0.0238, 0.2809, 0.4876], ["Sr", "8f", 0.2049, 0.1372, 0.1922], ["Sr", "8f", 0.2135, 0.469, 0.4395], ["Sr", "8f", 0.237, 0.1127, 0.7821], ["Os", "4a", 0, 0, 0], ["Os", "4b", 0, 0.5, 0], ["Os", "4c", 0.25, 0.25, 0], ["Os", "4d", 0.25, 0.25, 0.5], ["O", "8f", 0.0128, 0.1176, 0.537], ["O", "8f", 0.075, 0.4161, 0.1534], ["O", "8f", 0.0973, 0.4759, 0.9709], ["O", "8f", 0.1042, 0.4213, 0.6672], ["O", "8f", 0.116, 0.0027, 0.5039], ["O", "8f", 0.1205, 0.0181, 0.239], ["O", "8f", 0.1234, 0.2262, 0.2766], ["O", "8f", 0.1325, 0.2687, 0.0037], ["O", "8f", 0.1376, 0.2529, 0.7724], ["O", "8f", 0.1723, 0.334, 0.4983], ["O", "8f", 0.1872, 0.1712, 0.5414], ["O", "8f", 0.2255, 0.1326, 0.9886]], "relaxed_in": "r²SCAN", "before_relaxation": {"source": "a measured one from the Crystallography Open Database", "space_group": "C2/c", "cell": {"a": 16.735, "b": 16.058, "c": 11.703, "beta": 134.34}, "sites": [["Sr", "4e", 0, 0.1117, 0.25], ["Sr", "4e", 0, 0.6389, 0.25], ["Sr", "4e", 0, 0.8751, 0.25], ["Sr", "8f", 0.023, 0.2808, 0.4872], ["Sr", "8f", 0.2046, 0.1369, 0.1909], ["Sr", "8f", 0.2139, 0.4691, 0.4405], ["Sr", "8f", 0.2363, 0.1133, 0.7815], ["Os", "4a", 0, 0, 0], ["Os", "4b", 0, 0.5, 0], ["Os", "4c", 0.25, 0.25, 0], ["Os", "4d", 0.25, 0.25, 0.5], ["O", "8f", 0.013, 0.118, 0.538], ["O", "8f", 0.081, 0.417, 0.161], ["O", "8f", 0.095, 0.476, 0.969], ["O", "8f", 0.102, 0.424, 0.665], ["O", "8f", 0.114, 0.001, 0.503], ["O", "8f", 0.12, 0.017, 0.239], ["O", "8f", 0.127, 0.226, 0.283], ["O", "8f", 0.129, 0.268, 0.003], ["O", "8f", 0.141, 0.253, 0.775], ["O", "8f", 0.169, 0.336, 0.497], ["O", "8f", 0.192, 0.173, 0.549], ["O", "8f", 0.225, 0.131, 0.986]]}}, "notes_on_the_results": {"notes": ["DFT reaches this structure both by itself and after a learned potential has taken the relaxation's first steps. No distortion of lower symmetry was looked for, except any that an order of spins or orbitals brings, so the crystal may be unstable against one.", "The crystal's structure is within 0.1 Å of space group I4_1/a.", "Through its 8 to 12 O, each Sr shares faces with 3 to 10 Sr and 0 to 4 Os, edges with 0 to 6 Sr and 0 to 4 Os, and corners with 4 to 8 Sr and 0 to 4 Os. Through their 6 O, Os1 and Os3 each share faces with 6 Sr, edges with 2 Sr, and corners with 6 Sr. Through their 6 O, Os2 and Os4 each share edges with 8 Sr, and corners with 4 Sr.", "The relaxed crystal is itself among the listed phases, one from the Materials Project, and the Materials Project or the COD lists a sample in its space group.", "The band gap is indirect, from the zone-boundary point k = (0.5, 0.5, 0) to Γ. The least direct gap lies at Γ. Here k is in the reciprocal axes of the conventional cell.", "Without a U, the gap in r²SCAN of a compound with moments on an open d shell can be several times too narrow."]}, "run_times": {"relaxation_and_ground_state": ["The learned potential PET-MAD, first guess at the structure, which DFT may not use (78 atoms): 22 s on 4 vCPUs (Intel Xeon).", "r²SCAN single point, 46 runs: from 21 s (78 atoms, 16 k-points, light settings) to 4.5 min (78 atoms, 48 k-points, spin-polarised) on 16 vCPUs, summing to 61 min.", "r²SCAN relaxation, 7 runs (78 atoms, spin-polarised): from 2.0 min (16 k-points, 5 steps) to 9.6 min (48 k-points, 10 steps) on 16 vCPUs (Intel Xeon), summing to 28 min.", "r²SCAN single point with band energies, 3 runs (78 atoms, spin-polarised): from 3.0 min (16 k-points, bands at 15 k-points) to 8.1 min (48 k-points, bands at 121 k-points) on 16 vCPUs, summing to 14 min.", "r²SCAN+SOC single point with band energies (78 atoms, 16 k-points, bands at 15 k-points): 8.5 min on 16 vCPUs (Intel Xeon).", "Together these used 30 vCPU-hours."]}}